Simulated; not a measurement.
{"formula": "K6H5Cl", "space_group": "C2/m", "property": "effective masses", "method": {"name": "r²SCAN without spin–orbit coupling or phonons, as the bare bands' conductivity masses, averaged over each edge's carriers at 300 K", "program": "The DFT code and BoltzTraP2 26.3.1", "known_error": "We have no test on bands as narrow as its holes', whose masses depend strongly on the functional, and whose real carriers often hop as small polarons, while in our tests the electrons' masses of 12 semiconductors were 8% off HSE06's."}, "notes": ["A carrier's mass is the harmonic mean over directions.", "The distance to the next band is the least at one k-point, among the states within 0.1 eV of the edge.", "Coordinates of k are in the reciprocal axes of the conventional cell.", "The remaining notes are on the crystal's structure and ground state.", "The gap in r²SCAN is typically 20 to 30% too narrow, by our tests."], "values": {"electron_mass_mₑ": 1.0, "electron_masses_by_direction_mₑ": {"at 10° from [101]": 0.89, "at 11° from [10−1]": 1.1, "along b": 1.1}, "electron_density_of_states_mass_mₑ": 2.1, "effective_density_of_conduction_states_at_300_K_per_cm3": 7.6e+19, "conduction_bottom_at": "zone-boundary point k = (0, 1, 0)", "distance_to_the_next_conduction_band_eV": 0.3, "hole_mass_mₑ": 5.2, "hole_masses_by_direction_mₑ": {"at 4° from the normal to the ab plane": 3.7, "at 4° from a": 6.2, "along b": 6.9}, "hole_density_of_states_mass_mₑ": 11, "effective_density_of_valence_states_at_300_K_per_cm3": 9.7e+20, "valence_top_at": "Γ", "distance_to_the_next_valence_band_eV": 0.0}, "structure": {"cell": {"a": 7.115, "b": 12.331, "c": 7.101, "beta": 109.45}, "sites": [["K", "4i", 0.2382, 0, 0.7647], ["K", "8j", 0.2377, 0.1758, 0.2451], ["H", "2a", 0, 0, 0], ["H", "4g", 0, 0.3333, 0], ["H", "4h", 0, 0.167, 0.5], ["Cl", "2d", 0, 0.5, 0.5]], "relaxed_in": "r²SCAN", "starting_structure": "a calculated one from the Alexandria database"}, "ground_state": {"method": "r²SCAN", "program": "dft", "energy_above_hull_meV_per_atom": 12, "magnetic_order": "none"}, "run_times": {"this_property": ["r²SCAN single point with band energies, 5 runs (12 atoms, 36 k-points): from 9 s (bands at 290 k-points) to 22 s (bands at 320 k-points) on 16 vCPUs (Intel Xeon), summing to 64 s.", "BoltzTraP2, band interpolation and Boltzmann transport (12 atoms, 7 bands, 589 irreducible k-points): 6 s on 4 vCPUs (AMD EPYC).", "Together these used 17 vCPU-minutes."]}}